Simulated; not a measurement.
{"formula": "MgZn2S3", "space_group": "Imm2", "property": "electronic permittivity and Born charges", "method": {"name": "HSE06 perturbation theory, with the ions held, on the structure from r²SCAN", "program": "dft", "known_error": "In our tests of HSE06 on 19 crystals without moments, the electronic permittivity was typically 2% from the measured one, and at worst 35% too low."}, "notes": ["The indices and the reflectance, at normal incidence, hold well below the gap and above the vibrations, and the polarisability is by Clausius and Mossotti's relation. A single permittivity is a mean over directions, and the single index and the reflectance follow from the mean electronic permittivity. The principal indices are listed lowest first, and the birefringence is their spread.", "Tensors have x along a and y in the plane of a and b, and a Born tensor is that of the atom at its site's listed position, with a row for each direction of the field. An element's sites are numbered in the structure's order.", "The structure's stability wasn't tested in HSE06.", "The remaining notes are on the crystal's structure and ground state.", "The gap in r²SCAN is typically 20 to 30% too narrow, by our tests."], "values": {"electronic_permittivity": 4.62, "refractive_index": 2.15, "principal_refractive_indices": [2.144, 2.148, 2.159], "birefringence": 0.015, "reflectance_below_the_gap": 0.133, "electronic_polarisability_Å3_per_formula_unit": 16.1, "electronic_permittivity_tensor": [[4.66, 0, 0], [0, 4.61, 0], [0, 0, 4.6]], "born_charges_e": [{"site": "Mg", "mean": 1.95, "tensor": [[1.82, 0, 0], [0, 1.95, 0], [0, 0, 2.07]]}, {"site": "Zn", "mean": 1.99, "tensor": [[2.06, 0, 0], [0, 1.99, 0.13], [0, -0.13, 1.92]]}, {"site": "S1", "mean": -1.96, "tensor": [[-1.75, 0, 0], [0, -2.15, 0], [0, 0, -1.98]]}, {"site": "S2", "mean": -1.98, "tensor": [[-2.1, 0, 0], [0, -1.89, 0.08], [0, 0.05, -1.97]]}]}, "structure": {"cell": {"a": 3.869, "b": 11.63, "c": 5.489}, "sites": [["Mg", "2a", 0, 0, 0], ["Zn", "4d", 0, 0.3315, 0.001], ["S", "2b", 0, 0.5, 0.2335], ["S", "4d", 0, 0.1716, 0.2585]], "relaxed_in": "r²SCAN", "starting_structure": "a calculated one from the Alexandria database"}, "ground_state": {"method": "r²SCAN", "program": "dft", "energy_above_hull_meV_per_atom": 21, "magnetic_order": "none"}, "run_times": {"this_property": ["HSE06 single point (6 atoms, 24 k-points): 8 s on 16 vCPUs (AMD EPYC).", "HSE06 DFPT permittivity and Born charges with their ground state (6 atoms, 24 k-points): 3.5 min on 16 vCPUs (AMD EPYC).", "HSE06 DFPT permittivity and Born charges with their ground state (6 atoms, 72 k-points, 320-point k-mesh for the field's response in a reduced basis, 18-point k-mesh for the exact exchange in that response): 6.5 min on 32 vCPUs (AMD EPYC).", "Together these used 4.5 vCPU-hours."]}}